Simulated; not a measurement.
{"formula": "Y2CoNiAl4", "space_group": "Amm2", "property": "optical response and colour of a metal", "method": {"name": "r²SCAN", "program": "dft", "known_error": "In our tests on 21 metals, its reflectance near 633 nm missed the measured one by 4 percentage points in the median, but by 19 to 28 in copper, TiN and AuAl₂, and in an earlier test by 38 in VN."}, "notes": ["The spectrum is that of independent particles, without local fields or spin–orbit coupling. The free electrons' damping isn't calculated, but taken as 0.1 eV. The transitions between bands are smeared by 0.1 eV, and their lifetimes, which would smooth peaks and dips, are left out.", "A reflectance is a flat surface's at normal incidence, and the colour is that of its mirror reflection in daylight. They and ε are means over polarisations. The film is free-standing and has that mean ε, and the sunlight is AM1.5G. The sphere is far smaller than the wavelength, and a value for a range is a mean over photon energy.", "The lowest plasmon is taken as the first energy at which ε₁ rises through zero with an ε₂ under 2, or under 5 if that zero is sharp. The strongest peak of energy loss can lie far higher. Over 8 eV ε₁ often grazes zero, so the plasmon can be many eV wide, and another zero could have counted. Its energy hasn't been tested against measurement.", "The remaining notes are on the crystal's structure and ground state.", "r²SCAN puts the magnetic metals Cr, Fe and Co too low in energy beside many of their compounds, so one that has been made can seem unstable, most of all where that element is among its competing phases."], "values": {"unscreened_plasma_energy_of_free_electrons_eV": 3.67, "least_unscreened_plasma_energy_over_polarisations_eV": 2.93, "polarisation_of_plasmon_and_onset": "along b", "lowest_plasmon_eV": 14.86, "interband_onset_eV": null, "reflectance_percent": {"450 nm": 53, "550 nm": 52, "633 nm": 53, "650 nm": 53}, "permittivity_at_633_nm": {"ε1": 0.84, "ε2": 19}, "interband_ε2": {"0.5 eV": 46, "0.75 eV": 31, "1 eV": 21, "1.25 eV": 23, "1.5 eV": 24, "2 eV": 19, "3 eV": 11, "5 eV": 8.3}, "colour_CIELAB": {"L*": 78, "a*": 1, "b*": 0, "C*": 1}, "sunlight_absorbed_by_an_opaque_piece_percent": 45, "daylight_through_a_10_nm_film_percent": 25, "width_of_hyperbolic_range_eV": 0.0, "absorption_of_a_small_sphere_in_water_um2_per_um3": {"400 to 700 nm": 17, "700 to 1350 nm": 5.7}, "mean_interband_ε2_from_800_to_2500_nm": 27}, "structure": {"cell": {"a": 6.9, "b": 4.01, "c": 10.237}, "sites": [["Y", "2a", 0, 0, 0], ["Y", "2b", 0.5, 0, 0.1169], ["Co", "2a", 0, 0, 0.2727], ["Ni", "2b", 0.5, 0, 0.8411], ["Al", "4c", 0.1928, 0, 0.7214], ["Al", "4c", 0.3051, 0, 0.3947]], "relaxed_in": "r²SCAN", "starting_structure": "a calculated one from the Open Quantum Materials Database"}, "ground_state": {"method": "r²SCAN", "program": "dft", "energy_above_hull_meV_per_atom": 6, "magnetic_order": "none"}, "notes_on_the_results": {"notes": ["The free electrons' plasma energy is 3.67 eV (2.9 along a, 4.5 along b and 3.4 along c). The plasmon is given for light polarised along b, where the crystal conducts best. That polarisation's ε₁ first rises through zero at 1.23 eV, but with an ε₂ of 22 that is too damped to count as a plasmon. The lowest zero that is sharp, or has little loss, is the plasmon at 14.86 eV.", "For light polarised along b, the ε₂ of the transitions between bands is already over 1 at 0.3 eV, the lowest energy that is looked at, so no onset is given. A clear window, in which it stays under 1 just above the plasmon, is looked for only where the plasmon lies under 5 eV.", "At 633 nm, by axis, ε is 1.6 + 17i along a, −4.8 + 19i along b and 5.7 + 21i along c. Depending on the polarisation, it reflects 50% along a, 58% along b and 51% along c, a contrast of 8 points.", "The absorption of a small sphere of it in water has no strong, clear peak between 0.5 and 5 eV, but rises to 60 μm² per μm³ by 5 eV. The sphere's plasmon needs ε₁ near −3.5 and a small ε₂.", "From 3.13 eV to 4.57 eV, ε₁ is negative for one polarisation and positive for another, and that is the widest of several such stretches. But to count as hyperbolic it has to be larger in size than ε₂ in both, and no such range is 0.05 eV wide. Within that stretch it comes nearest at 4.08 eV, where ε is −1.5 + 7.5i along a, 1.9 + 8.0i along b and −2.1 + 9.6i along c."]}, "run_times": {"this_property": ["r²SCAN single point with independent-particle optics (8 atoms, 480 k-points, 63 empty bands, k·p interpolation between the k-points): 19 min on 4 vCPUs (AMD EPYC)."]}}